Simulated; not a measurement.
{"formula": "PdPaBr6", "space_group": "C2/m", "property": "effective masses", "method": {"name": "r²SCAN+rVV10 without spin–orbit coupling or phonons, as the bare bands' conductivity masses, averaged over each edge's carriers at 300 K", "program": "The DFT code and BoltzTraP2 26.3.1", "known_error": "We have no test on magnets or on bands as narrow as its holes', whose masses depend strongly on the functional, and whose real carriers often hop as small polarons."}, "notes": ["A carrier's mass is the harmonic mean over directions.", "The distance to the next band is the least at one k-point, among the states within 0.1 eV of the edge.", "The moments are held in their order, which a real crystal may have lost at 300 K. Another order, even of nearly the same energy, can halve or double a heavy mass.", "Values are capped at 50 mₑ. A heavier mass is only rough, and the interpolation's noise can make it far too light.", "In reality an actinide's 5f bands are much changed by spin–orbit coupling and by correlation, which are left out, so the figures for any edge that is made of them are only a rough guide.", "The remaining notes are on the crystal's structure and ground state.", "Few compounds of Pa have been made, so a missing competing phase is likelier than usual.", "Without a U, the gap in r²SCAN+rVV10 of a compound with moments on an open d shell can be several times too narrow.", "r²SCAN+rVV10 can choose the wrong magnetic order, or give one to a crystal that really has none."], "caution": "Some of these results are doubtful; see the notes after them.", "structure": {"cell": {"a": 6.894, "b": 11.561, "c": 7.329, "beta": 121.89}, "sites": [["Pd", "2a", 0, 0, 0], ["Pa", "2c", 0, 0, 0.5], ["Br", "4i", 0.4566, 0, 0.7287], ["Br", "8j", -0.0019, 0.1684, 0.7621]], "relaxed_in": "r²SCAN+rVV10", "starting_structure": "a calculated one from the Alexandria database"}, "values": {"electron_mass_mₑ": 1.6, "electron_masses_by_direction_mₑ": {"along c": 0.54, "along b": 30, "normal to the bc plane": "over 50"}, "electron_density_of_states_mass_mₑ": 8.6, "effective_density_of_conduction_states_at_300_K_per_cm3": 6.3e+20, "distance_to_the_next_conduction_band_of_its_spin_eV": 0.1, "hole_mass_mₑ": 3.7, "hole_masses_by_direction_mₑ": {"along c": 1.4, "along b": 11, "normal to the bc plane": "over 50"}, "hole_density_of_states_mass_mₑ": 7.4, "effective_density_of_valence_states_at_300_K_per_cm3": 5.1e+20, "distance_to_the_next_valence_band_of_its_spin_eV": 0.07}, "ground_state": {"method": "r²SCAN+rVV10", "program": "dft", "energy_above_hull_meV_per_atom": 27, "magnetic_order": "antiferromagnetic"}, "notes_on_the_results": {"notes": ["Electrons: 0.54 mₑ along c, 30.3 along b and 150 normal to the bc plane, with a harmonic mean of 1.59. Their density-of-states mass, with all bands and valleys, is 8.61 mₑ. At the edge's own wavevector, the next band of its spin lies 0.23 eV higher. Among the states within 0.1 eV of the edge, that vertical distance falls to about 0.10 eV.", "Holes: 1.38 mₑ along c, 11.2 along b and 150 normal to the bc plane, with a harmonic mean of 3.66. Their density-of-states mass, with all bands and valleys, is 7.43 mₑ. At the edge's own wavevector, the next band of its spin lies 0.23 eV lower. Among the states within 0.1 eV of the edge, that vertical distance falls to about 0.07 eV.", "The gap of these bands, 0.84 eV, is well under HSE06's, 1.92, so their edges may be other states than the real ones, or have other shapes.", "The magnetic cell is twice as large as the crystal's primitive cell. That folds the bands, so the next band can be the same one, brought from another wavevector.", "The remaining notes are on the crystal's structure and ground state.", "The crystal's relaxation moved far from the starting structure."]}, "run_times": {"this_property": ["r²SCAN+rVV10 single point with band energies, 6 runs (16 atoms, 108 k-points, spin-polarised): from 13 s (bands at 1 k-point) to 1.9 min (bands at 320 k-points) on 16 vCPUs, summing to 6.8 min.", "BoltzTraP2, band interpolation and Boltzmann transport (16 atoms, 20 bands, 509 irreducible k-points): 8 s on 4 vCPUs (AMD EPYC).", "Together these used 1.8 vCPU-hours."]}}